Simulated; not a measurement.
{"formula": "RbKI2", "space_group": "R-3m", "property": "refractive index and optical absorption", "method": {"name": "r²SCAN+rVV10 by independent particles, moved to HSE06's gap, without excitons, local fields, phonons or spin–orbit coupling", "program": "dft", "known_error": "In our tests on 54 crystals with direct gaps over 1.2 eV, it missed the refractive index measured below the gap by 3% on average, while Abbe numbers were about a quarter too high, and absorption near the edge was often only half the measured."}, "notes": ["The onsets rest on HSE06's gap, which is too narrow in such halides, and leave out excitons, which lower a real edge and so take back part of that error. In our tests on five, that gap lay from 1.5 eV under the measured edge of absorption to 0.3 above it.", "The remaining notes are on the crystal's structure and ground state.", "The gap of a halide in r²SCAN+rVV10 is typically 25 to 35% too narrow, by our tests.", "With spin–orbit coupling a gap in r²SCAN+rVV10 is usually too narrow, so it needn't be nearer the real one than the gap without."], "caution": "Some of these results are doubtful; see the notes after them.", "structure": {"cell": {"a": 5.052, "c": 24.837}, "sites": [["Rb", "3a", 0, 0, 0], ["K", "3b", 0, 0, 0.5], ["I", "6c", 0, 0, 0.246]], "relaxed_in": "r²SCAN+rVV10", "starting_structure": "a calculated one from the Alexandria database"}, "values": {"refractive_index_at_long_wavelengths": 1.71, "electronic_permittivity": 2.93, "refractive_index_at_589_nm": 1.75, "birefringence_at_long_wavelengths": 0.001, "birefringence_at_589_nm": 0.001, "abbe_number": 27, "onset_of_direct_absorption_at_1_per_μm_eV": 4.98, "onset_above_band_gap_eV": 0.01, "onset_of_direct_absorption_at_10_per_μm_eV": 5.81, "direct_absorption_at_589_nm_per_μm": 0, "efficiency_of_an_ideal_solar_cell_0.5_μm_thick_by_direct_absorption_percent": 0.0}, "ground_state": {"method": "r²SCAN+rVV10", "program": "dft", "energy_above_hull_meV_per_atom": 1, "magnetic_order": "none"}, "notes_on_the_results": {"notes": ["Every transition is moved up by 0.48 eV, which makes the least direct gap 4.96 eV, as in HSE06. That is also its band gap.", "The transition across r²SCAN+rVV10's least direct gap, at Γ, is allowed: its Kane energy 2|p|²/m is 8.28 eV, as a mean over polarisations (8.2 across c and 8.4 along c). That is summed over the 3 transitions within about 0.03 eV of the lowest.", "Up to 12 eV, the mean ε₂, smoothed by 0.1 eV, has peaks of 5.4 at 6.9 eV and 5.9 at 8.9 eV.", "Spin–orbit coupling, which is left out, narrows the least direct gap by 0.34 eV, and may move the onsets by as much."]}, "run_times": {"this_property": ["HSE06 single point (4 atoms, 32 k-points): 8 s on 16 vCPUs (Intel Xeon).", "r²SCAN+rVV10 single point with independent-particle optics (4 atoms, 108 k-points, 57 bands, k·p interpolation between the k-points): 31 s on 4 vCPUs (Intel Xeon).", "r²SCAN+rVV10 single point with independent-particle optics (4 atoms, 108 k-points, 1 k-point for the optics, 14 empty bands): 22 s on 4 vCPUs (Intel Xeon).", "Together these used 5.7 vCPU-minutes."]}}